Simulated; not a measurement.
{"formula": "K2CdZn2O4", "space_group": "C2/m", "property": "orbital make-up of the electronic states", "method": {"name": "r²SCAN, with Löwdin's projections of the states", "program": "our DFT code", "known_error": "In our tests on 61 crystals, our DFT code and VASP agreed within 0.05 eV on a centre and 1 point on a share nine times in ten, but another choice of orbitals often changes a share by 10 to 60% of itself, and typically moves a centre by 0.1 eV, or by 0.3 for an early metal's d and 0.7 for a metal's p."}, "notes": ["Our DFT code projects the states on free atoms' orbitals, made orthogonal by Löwdin's method, and our own script averages over energy, so counts and shares are approximate.", "A shell's centre is the mean energy of the middle 80% of its filled states, over all its element's atoms, and its marks are the means around their 10% and 90% points. Its count includes its share of the bonds, so a formally empty shell has one too.", "What a shell has below the lowest energy that is counted, as in the 2s bands of N, O and F, is left out, so its count can be short.", "In our tests against measurement (in arXiv:1505.05245 and arXiv:2007.11150), r²SCAN put the d states of Zn and Cd 1.6 to 3.2 eV too high.", "Energies are from the valence-band top, and states are counted down to −12 eV, or −17 for K 3p, Cd 4d and Zn 3d. A shell may have gaps between its marks, so its centre is a mean and needn't be a level. Weight in a distant band can pull a mark far out, and the centre too.", "The shares of the highest filled and the lowest empty state are means over any states that are degenerate with them. Those within 0.3 eV can differ, since a flatter band nearby can outweigh that state.", "The remaining notes are on the crystal's structure and ground state.", "The gap of an oxide of Zn, Cd, In or tetravalent Sn in r²SCAN is often half the real one."], "caution": "Some of these results are doubtful; see the notes after them.", "values": {"filled_shells": {"K 3p": {"electrons_per_atom": 6.0, "centre_eV": -13.11, "lower_mark_eV": -13.4, "upper_mark_eV": -12.8}, "Cd 4d": {"electrons_per_atom": 9.9, "centre_eV": -7.29, "lower_mark_eV": -7.5, "upper_mark_eV": -6.1}, "Zn 3d": {"electrons_per_atom": 9.9, "centre_eV": -5.27, "lower_mark_eV": -5.9, "upper_mark_eV": -3.0}, "O 2p": {"electrons_per_atom": 5.3, "centre_eV": -2.25, "lower_mark_eV": -5.3, "upper_mark_eV": -0.7}}, "shares_within_0.3_eV_of_the_valence_band_top_percent": {"O 2p": 86, "Cd 4d": 8, "Zn 3d": 4, "the rest": 2}, "shares_within_0.3_eV_of_the_conduction_band_bottom_percent": {"O 2p": 18, "Cd 4d": 1, "Zn 3d": 1, "the rest": 80}, "shares_of_the_highest_filled_state_percent": {"O 2p": 87, "Cd 4d": 9, "Zn 3d": 3, "the rest": 1}, "shares_of_the_lowest_empty_state_percent": {"O 2p": 14, "Cd 4d": 1, "Zn 3d": 1, "the rest": 84}}, "structure": {"cell": {"a": 13.612, "b": 3.356, "c": 6.236, "beta": 108.03}, "sites": [["K", "4i", 0.1235, 0, 0.5292], ["Cd", "2a", 0, 0, 0], ["Zn", "4i", 0.3278, 0, 1.0002], ["O", "4i", 0.217, 0, 0.1718], ["O", "4i", 0.4663, 0, 0.2117]], "relaxed_in": "r²SCAN", "starting_structure": "a calculated one from the Alexandria database"}, "ground_state": {"method": "r²SCAN", "program": "our DFT code", "energy_above_hull_meV_per_atom": 23, "magnetic_order": "none"}, "notes_on_the_results": {"notes": ["The highest energy at which K 3p holds most of the states is −12.75 eV, and the next band begins 5.05 eV above that.", "The rest of the states lies in shells that aren't named, such as most elements' outer s, or in no orbital, as between the atoms. At the conduction-band bottom it is so large that the named shells are a poor description. Most metals' empty p shells aren't projected on, so their neighbours' counts and shares take in part of that weight."]}, "run_times": {"this_property": ["Our DFT code, r²SCAN single point with density of states (9 atoms, 320 k-points, 2,890-point k-mesh for the density of states): 39 s on 16 vCPUs (Intel Xeon)."]}}